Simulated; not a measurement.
{"formula": "LiAg2PS4", "space_group": "I-42m", "property": "point defect", "of": {"defect": "S vacancy"}, "method": {"name": "HSE06 supercell at one k-point, with the atoms held where r²SCAN left them after a search in PBEsol, and corrected for its size", "program": "VASP 6.6.1, with our DFT code for the band gap and the permittivities, and pydefect 0.10.1 for the correction", "known_error": "Seven anion vacancies' levels were 0.5 eV from measured ones on average."}, "notes": ["Charges from +2 to 0 were calculated, in a supercell of 48 atoms whose images lie 10.4 Å apart. There, at one mean-value k-point, away from Γ, VASP relaxed seven defect structures with PBEsol, and then, with r²SCAN, the best at each charge that the defect held. A relaxation stops, often at its first step in the second functional, once it is predicted to gain under 4 meV more in the first or 8 meV in the second, and that gain is counted. One that runs out of steps may have up to 50 meV left. The size correction (after Kumagai and Oba) uses a static permittivity of 8.2 to 8.6 by axis.", "The remaining notes are on the crystal's structure and ground state.", "r²SCAN puts Cu's and Ag's filled d levels too high, so such a compound's gap is typically 0.6 to 1.1 eV too narrow, and can close."], "caution": "Some of these results are doubtful; see the notes after them.", "structure": {"cell": {"a": 5.605, "c": 10.832}, "sites": [["Li", "2a", 0, 0, 0], ["Ag", "4d", 0, 0.5, 0.25], ["P", "2b", 0, 0, 0.5], ["S", "8i", 0.2147, 0.2147, 0.393]], "relaxed_in": "r²SCAN", "starting_structure": "a calculated one from the Open Quantum Materials Database"}, "values": {"host_band_gap_eV": 2.76, "stable_charges": null, "transition_levels": [{"charges": "+2/+1", "above_valence_band_eV": 0.25, "below_conduction_band_eV": 2.51}, {"charges": "+1/0", "above_valence_band_eV": 0.45, "below_conduction_band_eV": 2.31}]}, "ground_state": {"method": "r²SCAN", "program": "our DFT code", "energy_above_hull_meV_per_atom": 22, "magnetic_order": "none"}, "notes_on_the_results": {"notes": ["VASP then ran HSE06 on three of the defect's structures and on the perfect cell, with the atoms held. Those are the states that were stable in r²SCAN or might become so, and the hybrid hasn't tested any other charge. The valence-band top is the perfect cell's highest level, moved by r²SCAN's step from its k-point to the true top, and the gap of 2.8 eV is HSE06's by our DFT code.", "The study in r²SCAN has these doubts. A separate search, for the crystal's doping limits, found this defect lower, with a formation energy at the valence-band top of 3.52 eV at a charge of −1 and 6.05 eV at −2. So which charges are stable isn't settled, nor is any level or energy that this undercuts. The hybrid ran only on its structures, so a level beside a charge of −1 and −2 isn't settled here either.", "As the Fermi level rises through the gap, the defect's charge seems to go from +2 to +1, then 0. (+2/+1) lies 0.25 eV above the valence-band top and 2.51 eV below the conduction-band bottom. (+1/0) lies 0.45 eV above the valence-band top and 2.31 eV below the conduction-band bottom. No negative state was found to be stable in the gap.", "Counting from the valence-band top, the study from r²SCAN's energies, in the same gap, has (+2/+1) at 0.29 eV; (+1/0) at 0.57 eV.", "At a charge of +2, its nearest P (at first 2.06 Å away) moves about 0.65 Å outwards. At a charge of +1, with one unpaired electron and 75% of the atoms' spin on one P and three S, its nearest P (at first 2.06 Å away) moves about 0.15 Å outwards. At a charge of 0, its nearest P (at first 2.06 Å away) moves about 0.2 Å inwards.", "No run was made at a negative charge, since the search stops where PBEsol shows no level of the defect's own for more electrons, so such a state isn't ruled out. That near the valence-band top, and at so high a charge, (+2/+1) may not lie in the gap at all, given the error of the correction for the cell's size.", "The charge +1 is stable by only 0.10 eV, which is within this method's error, so it may not be stable at all. HSE06 often makes so wide a gap too narrow, by a few tenths of an eV or, in the widest, by over 2 eV, so levels may lie further from one edge or both than is given, and one just inside the true gap may be missed."]}, "run_times": {"this_property": ["Our DFT code, r²SCAN single point (8 atoms, 75 k-points): 4 s on 4 vCPUs (AMD EPYC).", "Our DFT code, HSE06 single point with band energies (8 atoms, 75 k-points, bands at 3 k-points): 31 s on 16 vCPUs (AMD EPYC).", "Our DFT code, r²SCAN single point with band energies (8 atoms, 5×5×5 k-mesh, bands at 4 k-points): 5 s on 4 vCPUs (AMD EPYC).", "Our DFT code, r²SCAN DFPT Γ-point phonons, permittivity and Born charges with their ground state (8 atoms, 5×5×5 k-mesh, further k-points of its own for the field's response): 17 s on 16 vCPUs (AMD EPYC).", "pydefect, finite-size charge corrections, 8 runs: 2 to 3 s each on 4 vCPUs (AMD EPYC), summing to 21 s.", "Its runs, timed or not, include those on the perfect crystal, and the semilocal search for the defect's structures."]}}